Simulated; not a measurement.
{"formula": "Ta2Si", "space_group": "Pnma", "property": "orbital make-up of the electronic states", "method": {"name": "r²SCAN, with Löwdin's projections of the states", "program": "our DFT code", "known_error": "In our tests on 61 crystals, our DFT code and VASP agreed within 0.05 eV on a centre and 1 point on a share nine times in ten, but another choice of orbitals often changes a share by 10 to 60% of itself, and typically moves a centre by 0.1 eV, or by 0.3 for an early metal's d and 0.7 for a metal's p."}, "notes": ["Our DFT code projects the states on free atoms' orbitals, made orthogonal by Löwdin's method, and our own script averages over energy, so counts and shares are approximate.", "A shell's centre is the mean energy of the middle 80% of its filled states, over all its element's atoms, and its marks are the means around their 10% and 90% points. Its count includes its share of the bonds, so a formally empty shell has one too.", "Energies are from the Fermi level, and states are counted down to −17 eV. A shell may have gaps between its marks, so its centre is a mean and needn't be a level. Weight in a distant band can pull a mark far out, and the centre too.", "Densities of states are of both spins, and are converged to about 5%, except beside narrow peaks and in dips. Those at the Fermi level are averaged over about 0.1 eV, so beside a steep edge they take in its tail.", "The rest of the states lies in shells that aren't named, such as most elements' outer s, or in no orbital, as between the atoms. Most metals' empty p shells aren't projected on, so their neighbours' counts and shares take in part of that weight.", "These states are calculated without spin–orbit coupling, which would split Ta 5d."], "caution": "The crystal's structure or ground state is in some doubt; see the notes after the results.", "values": {"filled_shells": {"Ta 5d": {"electrons_per_atom": 4.1, "centre_eV": -2.74, "lower_mark_eV": -6.3, "upper_mark_eV": -1.0}, "Si 3p": {"electrons_per_atom": 2.9, "centre_eV": -4.11, "lower_mark_eV": -6.3, "upper_mark_eV": -1.9}}, "states_at_the_fermi_level_per_eV_per_atom": 0.31, "mean_states_per_eV_per_atom_in_ranges_from_the_fermi_level": {"−1.5 to 0 eV": 0.43, "−0.3 to 0 eV": 0.31, "0 to 0.3 eV": 0.32, "0 to 1.5 eV": 0.52}, "shares_at_the_fermi_level_percent": {"Ta 5d": 87, "Si 3p": 6, "the rest": 7}, "states_at_the_fermi_level_per_eV_per_atom_of_its_element": {"Ta 5d": 0.4, "Si 3p": 0.059}}, "structure": {"cell": {"a": 6.729, "b": 3.488, "c": 8.297}, "sites": [["Ta", "4c", 0.039, 0.25, 0.1689], ["Ta", "4c", 0.1404, 0.25, 0.5628], ["Si", "4c", 0.2528, 0.25, 0.8582]], "relaxed_in": "r²SCAN", "starting_structure": "a calculated one from the Open Quantum Materials Database"}, "ground_state": {"method": "r²SCAN", "program": "our DFT code", "energy_above_hull_meV_per_atom": 29, "magnetic_order": "none"}, "notes_on_the_results": {"notes": ["Within 1.5 eV of the Fermi level the density of states, per eV and atom and averaged over about 0.1 eV, is highest (0.92) at the lower end of that range. Within 1.5 eV of the Fermi level it is lowest (0.22) at −0.55 eV.", "The remaining notes are on the crystal's structure and ground state.", "The crystal lies 29 meV per atom above another structure of this formula, one from the Materials Project in space group I4/mcm."]}, "run_times": {"this_property": ["Our DFT code, r²SCAN single point with density of states (12 atoms, 300 k-points, 1,520-point k-mesh for the density of states): 20 s on 16 vCPUs (AMD EPYC)."]}}